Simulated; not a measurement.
{"formula": "W10O29", "space_group": "P2/m", "property": "relaxed structure and ground state", "method": {"name": "r²SCAN+rVV10", "program": "dft", "spin_orbit_shift_from": {"band gap": "r²SCAN+rVV10+SOC", "formation energy": "r²SCAN+rVV10+SOC"}, "in_general": "The crystal is relaxed with density functional theory in a plane-wave PAW code, using r²SCAN+rVV10, with spin. That is r²SCAN, a meta-GGA functional, with the nonlocal rVV10 term for dispersion forces. DFT starts from a learned potential's guess (PET-MAD or PET-OMat) where that lies near the starting structure, and from the starting structure too where the guess goes far. A few collinear magnetic orders are tried wherever a moment survives, and the relaxation keeps the starting symmetry unless such an order lowers it. All this is at 0 K, for perfectly ordered crystals, without zero-point energy, spin–orbit coupling or a Hubbard U."}, "values": {"volume_Å3_per_atom": 13.73, "density_g_per_cm3": 7.14, "formation_energy_eV_per_atom": -2.321, "cohesive_energy_eV_per_atom": 6.59, "band_gap_eV": 0.0, "formation_energy_with_spin_orbit_eV_per_atom": -2.308, "band_gap_with_spin_orbit_eV": 0.0, "magnetic_order": "none"}, "structure": {"cell": {"a": 12.043, "b": 3.772, "c": 23.648, "beta": 94.4}, "sites": [["W", "2m", 0.0168, 0, 0.8235], ["W", "2m", 0.1135, 0, 0.3293], ["W", "2m", 0.1441, 0, 0.9736], ["W", "2m", 0.1768, 0, 0.6194], ["W", "2m", 0.2336, 0, 0.4858], ["W", "2m", 0.2722, 0, 0.1233], ["W", "2m", 0.308, 0, 0.7732], ["W", "2m", 0.3997, 0, 0.2757], ["W", "2m", 0.4355, 0, 0.9252], ["W", "2m", 0.4746, 0, 0.5681], ["O", "1a", 0, 0, 0], ["O", "1d", 0.5, 0, 0], ["O", "2m", 0.0358, 0, 0.639], ["O", "2m", 0.052, 0, 0.2588], ["O", "2m", 0.0834, 0, 0.8954], ["O", "2m", 0.1229, 0, 0.532], ["O", "2m", 0.1255, 0, 0.1535], ["O", "2m", 0.1616, 0, 0.79], ["O", "2m", 0.1696, 0, 0.4164], ["O", "2m", 0.2092, 0, 0.0506], ["O", "2m", 0.2523, 0, 0.6866], ["O", "2m", 0.2594, 0, 0.3131], ["O", "2m", 0.2915, 0, 0.9486], ["O", "2m", 0.3197, 0, 0.574], ["O", "2m", 0.333, 0, 0.2064], ["O", "2m", 0.3691, 0, 0.8449], ["O", "2m", 0.4009, 0, 0.479], ["O", "2m", 0.4178, 0, 0.1034], ["O", "2m", 0.4558, 0, 0.7431], ["O", "2m", 0.4678, 0, 0.362], ["O", "2n", 0.0189, 0.5, 0.818], ["O", "2n", 0.113, 0.5, 0.3383], ["O", "2n", 0.1448, 0.5, 0.9732], ["O", "2n", 0.1798, 0.5, 0.6104], ["O", "2n", 0.2529, 0.5, 0.4888], ["O", "2n", 0.2708, 0.5, 0.1283], ["O", "2n", 0.3086, 0.5, 0.7659], ["O", "2n", 0.4012, 0.5, 0.2847], ["O", "2n", 0.4372, 0.5, 0.9225], ["O", "2n", 0.473, 0.5, 0.5616]], "relaxed_in": "r²SCAN+rVV10", "starting_structure": "a measured one from the Crystallography Open Database", "before_relaxation": {"space_group": "P2/m", "cell": {"a": 12.1, "b": 3.78, "c": 23.4, "beta": 95}, "sites": [["W", "2m", 0.019, 0, 0.822], ["W", "2m", 0.11, 0, 0.331], ["W", "2m", 0.147, 0, 0.974], ["W", "2m", 0.178, 0, 0.618], ["W", "2m", 0.24, 0, 0.483], ["W", "2m", 0.273, 0, 0.128], ["W", "2m", 0.308, 0, 0.771], ["W", "2m", 0.403, 0, 0.28], ["W", "2m", 0.437, 0, 0.923], ["W", "2m", 0.47, 0, 0.568], ["O", "1a", 0, 0, 0], ["O", "1d", 0.5, 0, 0], ["O", "2m", 0.034, 0, 0.643], ["O", "2m", 0.046, 0, 0.255], ["O", "2m", 0.083, 0, 0.898], ["O", "2m", 0.105, 0, 0.525], ["O", "2m", 0.127, 0, 0.153], ["O", "2m", 0.163, 0, 0.796], ["O", "2m", 0.175, 0, 0.407], ["O", "2m", 0.21, 0, 0.051], ["O", "2m", 0.243, 0, 0.694], ["O", "2m", 0.257, 0, 0.306], ["O", "2m", 0.292, 0, 0.948], ["O", "2m", 0.313, 0, 0.578], ["O", "2m", 0.338, 0, 0.204], ["O", "2m", 0.372, 0, 0.847], ["O", "2m", 0.4, 0, 0.474], ["O", "2m", 0.418, 0, 0.103], ["O", "2m", 0.452, 0, 0.745], ["O", "2m", 0.467, 0, 0.356], ["O", "2n", 0.019, 0.5, 0.822], ["O", "2n", 0.11, 0.5, 0.331], ["O", "2n", 0.147, 0.5, 0.974], ["O", "2n", 0.178, 0.5, 0.618], ["O", "2n", 0.24, 0.5, 0.483], ["O", "2n", 0.273, 0.5, 0.128], ["O", "2n", 0.308, 0.5, 0.771], ["O", "2n", 0.403, 0.5, 0.28], ["O", "2n", 0.437, 0.5, 0.923], ["O", "2n", 0.47, 0.5, 0.568]]}}, "measured": ["Measured at an unlisted temperature: a = 12.100 Å, b = 3.780 Å, c = 23.400 Å and β = 95.00° (Arkiv foer Kemi 1, 513, 1949; COD 1538317). The relaxed volume is 0.5% larger. In the measured cell, the relaxed fractional coordinates put every atom within 0.26 Å of its measured place. One W atom's nearest neighbours in the measured crystal include O at 1.88 Å, and in the relaxed one those two lie 2.14 Å apart."], "notes_on_the_results": {"notes": ["Relaxed W₁₀O₂₉: space group P2/m, 78 atoms in the primitive cell, 13.73 Å³ per atom, 7.14 g/cm³", "Neighbours: W1, W2, W3, W4, W6, W7, W8 and W9 have 6 O at 1.77 to 2.14 Å [WO₆ octahedron, uneven bonds, angles 73 to 101°]. W5 has 6 O at 1.76 to 2.26 Å [WO₆ octahedron, uneven bonds, angles 72 to 107°]. W10 has 6 O (5 at 1.74 to 1.94 and 1 at 2.22 Å) [WO₆ octahedron, uneven bonds, angles 74 to 106°]. O1, O2, O3, O5, O7, O8, O10, O12, O13, O16, O18, O19, O21, O22, O23, O24, O25, O26, O27, O28, O29 and O30 have 2 W at 1.79 to 2.00 Å (165 to 180° apart). O4, O9, O11, O15 and O20 have 2 W (1 at 1.74 to 1.77 and 1 at 2.04 to 2.14 Å) (168 to 179° apart). O6 has 2 W at 1.79 and 2.12 Å (114° apart). O14 and O17 have 3 W at 1.88 to 2.26 Å. The shortest W–W distance is 3.28 Å.", "DFT ends in this structure both from the starting structure and from a learned potential's guess.", "Formation energy: −2.321 eV per atom, from bcc W (space group Im-3m) and O₂ molecules.", "Cohesive energy: 6.59 eV per atom, from free atoms. The elements' own are W 8.40, O 2.85. The calculated values leave out spin–orbit coupling, which lowers the cohesive energy of this crystal by 0.10 eV per atom, to 6.49. That estimate combines the change in its formation energy with those in the elements' own cohesive energies.", "Magnetism: no moments. No lower state came from starting with parallel or opposed spins.", "Band gap (r²SCAN+rVV10): none, so it is a metal. Its Fermi level lies about 0.6 eV above a gap of about 1.2 eV, with 4 electrons between them for every 78 atoms. The density of states at the Fermi level, averaged over about 0.1 eV, is 0.10 per eV per atom.", "In r²SCAN+rVV10 it is a metal with spin–orbit coupling and without it. The coupling hardly changes the density of states at the Fermi level.", "In r²SCAN+rVV10 the coupling raises the formation energy by 0.013 eV per atom, to −2.308."]}, "run_times": {"this_calculation": ["The learned potential PET-MAD, first guess at the structure, which DFT may not use (78 atoms): 38 s on 4 vCPUs (AMD EPYC).", "r²SCAN+rVV10 single point, 29 runs: from 22 s (78 atoms, 16 k-points, spin-polarised, light settings) to 3.2 min (156 atoms, 15 k-points, spin-polarised, light settings) on 16 vCPUs, summing to 28 min.", "r²SCAN+rVV10 relaxation, 2 runs (78 atoms): 47 s (21 k-points, 8 steps) and 7.8 min (42 k-points, 13 steps) on 16 vCPUs.", "r²SCAN+rVV10 single point with band energies (78 atoms, 48 k-points, bands at 98 k-points): 5.5 min on 16 vCPUs (Intel Xeon).", "r²SCAN+rVV10 single point with density of states (78 atoms, 24 k-points, 192-point k-mesh for the density of states): 2.7 min on 16 vCPUs (Intel Xeon).", "r²SCAN+rVV10+SOC single point with density of states (78 atoms, 24 k-points, 192-point k-mesh for the density of states): 9.9 min on 16 vCPUs (Intel Xeon).", "Together these used 15 vCPU-hours."]}}